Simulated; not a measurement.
{"material": "amorphous Zn₄₉In₃₉Al₁₂ oxide", "nominal_atomic_percent": {"Al": 5.32, "In": 17.29, "O": 55.65, "Zn": 21.73}, "how_its_cells_were_made": "The learned potential PET-MAD-S 1.6 cooled 6 melts of about 99 atoms (starting temperature 2900 to 3400 K) at 63 to 75 K/ps, with its pressure corrected to DFT's, to 45% of their starting temperature, and then to 300 K in a few ps. VASP, in r²SCAN+rVV10 without spin, then relaxed each glass's atoms and volume at 0 K. Springs kept the hot anions from pairing. So fast a quench leaves more disorder than a real glass has, and the composition may really crystallise or unmix.", "cell": "Number 1 of 6. One cell's values scatter about the glass's.", "atoms_in_the_cell": {"Al": 5, "In": 17, "O": 54, "Zn": 21}, "structure": {"method": "A learned potential's quench, last relaxed in r²SCAN+rVV10 by our DFT code.", "cubic_cell_side_angstrom": 10.777, "positions_angstrom": {"Al": [[4.26, 4.44, 8.04], [2.78, 6.96, 9.96], [6.52, 5.66, 2.81], [6.0, 0.23, 2.05], [9.58, 6.03, 7.44]], "In": [[10.61, 1.27, 1.87], [4.97, 2.08, 10.28], [2.17, 3.85, 0.08], [4.01, 9.99, 9.36], [2.58, 0.16, 1.69], [8.33, 0.52, 4.37], [9.0, 9.42, 7.07], [5.84, 8.43, 4.38], [7.28, 4.18, 8.35], [2.71, 9.4, 6.77], [0.35, 6.83, 5.02], [3.69, 0.83, 4.63], [7.51, 2.73, 1.28], [5.21, 7.48, 8.02], [4.59, 7.75, 1.5], [3.93, 5.27, 4.64], [8.25, 7.82, 10.04]], "O": [[2.88, 8.9, 2.07], [9.6, 9.16, 9.06], [3.6, 0.59, 10.78], [7.8, 0.21, 7.73], [7.35, 9.67, 5.31], [8.32, 5.03, 6.67], [5.88, 7.11, 6.09], [3.95, 9.44, 4.85], [1.21, 8.78, 5.42], [3.5, 5.07, 6.6], [4.22, 3.62, 0.79], [8.92, 2.94, 8.37], [7.49, 6.87, 3.73], [2.87, 0.92, 6.6], [1.98, 10.27, 8.63], [6.55, 0.75, 0.42], [5.92, 9.3, 2.39], [1.72, 2.28, 1.57], [7.21, 1.3, 2.82], [2.23, 6.39, 4.09], [3.22, 3.23, 4.16], [3.73, 2.88, 8.72], [6.2, 6.34, 1.15], [4.73, 9.45, 7.43], [10.4, 2.75, 3.47], [9.83, 10.49, 3.11], [7.94, 4.52, 2.28], [6.63, 3.5, 10.3], [4.49, 1.04, 2.59], [0.2, 7.62, 2.97], [0.54, 5.01, 1.04], [9.48, 2.55, 0.74], [2.85, 5.26, 9.26], [5.53, 5.53, 8.85], [2.97, 7.56, 7.99], [0.36, 5.64, 6.81], [9.29, 7.49, 6.4], [9.15, 6.05, 9.16], [3.08, 6.26, 0.88], [5.71, 4.24, 3.74], [5.52, 1.26, 5.53], [5.4, 0.76, 8.72], [1.14, 7.57, 10.12], [6.72, 8.67, 9.1], [9.89, 0.23, 5.96], [5.7, 3.57, 7.1], [9.94, 5.4, 4.03], [1.79, 0.61, 3.69], [8.16, 2.43, 5.36], [0.59, 10.39, 0.76], [4.21, 8.09, 10.18], [9.32, 7.56, 0.95], [1.13, 2.69, 9.43], [4.93, 6.72, 3.41]], "Zn": [[10.11, 2.74, 9.74], [0.62, 9.42, 9.73], [2.61, 8.38, 3.89], [4.62, 1.83, 7.24], [7.02, 10.67, 9.46], [10.49, 9.03, 1.79], [2.07, 1.51, 8.32], [6.15, 10.54, 6.69], [0.42, 10.42, 4.64], [2.04, 5.93, 7.52], [9.23, 3.87, 4.83], [9.96, 4.26, 2.22], [6.3, 3.06, 5.24], [1.63, 6.48, 2.11], [10.58, 6.32, 10.6], [8.92, 1.66, 7.03], [1.52, 2.76, 3.57], [9.13, 6.81, 2.77], [5.37, 5.08, 0.03], [7.62, 6.5, 5.63], [4.4, 3.05, 2.63]]}}, "density": {"method": "The volume that VASP's r²SCAN+rVV10 gave after the learned potential's quench.", "known_error": "It was 4% from the measured density (root mean square) in 45 oxide glasses and dense films.", "g_per_cm3": 5.74}, "thermal_conductivity": {"method": "Calculated by the harmonic theory of Allen and Feldman, in r²SCAN+rVV10 without spin, by our plane-wave PAW DFT code. That relaxed the cell's atoms again at its volume, to 0.003 eV/Å, and found its force constants by perturbation theory, at 500 eV and Γ. They were interpolated to 4×4×4 wavevectors, with the long-ranged forces of the Born charges. A mode's diffusivity sums its couplings to the others by the heat flux, and we gave that sum's delta function a Gaussian's standard deviation of 1 meV, which is four spacings of the lower half of the modes. The modes have Bose–Einstein statistics, and the structure is frozen at every temperature. Anharmonicity, the long free paths of sound waves, any electrons' heat and a film's interfaces are left out.", "known_error": "It usually reads low, and it failed its check on films. For about 55 bulk oxide glasses at room temperature, it gave a median 0.8 of the measured value, and 0.65 to 1.1 for eight in ten. About a quarter of those were measured as diffusivities, which we multiplied by our own heat capacities. For 19 oxide and nitride films the median was 0.8 too, but that range was 0.5 to 1.6, and it predicted the changes between one laboratory's films no better than assuming none. In–Zn and In–Ga–Zn oxides read 0.45 to 0.75, and no oxide of Hf or Zr could be checked. Other temperatures are nearly unchecked, and the cold values can be much lower still, as Si₃N₄'s was at 100 K.", "at_300_k_w_per_m_k": 0.716, "along_x_y_and_z_at_300_k_w_per_m_k": [0.698, 0.693, 0.756], "by_temperature_w_per_m_k": {"100 K": 0.41, "150 K": 0.533, "200 K": 0.617, "250 K": 0.676, "300 K": 0.716, "400 K": 0.764, "500 K": 0.791, "600 K": 0.806}}, "dielectric_response": {"method": "Perturbation theory in r²SCAN+rVV10 by our DFT code, on a shifted 2×2×2 mesh, with the ions' part from the harmonic modes at Γ. One soft mode can dominate that part in a cell.", "known_error": "These weren't themselves checked against measurements. In 356 oxide cells both constants were a median 2% above those of a method in VASP, whose static constant erred by about 25% against measured oxides. That one was 1.6 to 1.8 times too high for five of nine films with much La or Zr, and only 0.4 to 0.6 of the four highest measured constants, those of Nb₂O₅, SrTa₂O₆, LaLuO₃ and a bismuth borate.", "electronic_dielectric_constant": 4.07, "static_dielectric_constant": 12.8, "mean_born_charges_e": {"Al": 2.71, "In": 3.17, "O": -2.05, "Zn": 2.06}}, "run_times": ["r²SCAN+rVV10 relaxation, perturbation theory with a field and Allen–Feldman sums in our DFT code (97 atoms): 515 s on 16 vCPUs (AMD EPYC)."]}